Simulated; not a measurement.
{"formula": "CdC6O4Cl2·3H2O", "space_group": "C2/c", "property": "relaxed structure and formation energy", "method": {"name": "r²SCAN+rVV10", "program": "dft", "known_error": "On molecular and organic crystals with hydrogen in our tests, none with a Hubbard U, it put 14 formation energies 0.1 eV per atom below their measured enthalpies, and made volumes 5% too small, on average. Its competing phases and elements may have used one too. Put on one zero, their energies agreed within 0.13 meV per atom in nine of ten, but about one magnetic run in fifty ended in another state."}, "notes": ["The hull is built from a list of measured and predicted phases of these elements, in the same method. Most of those were relaxed by a learned potential and then loosely by DFT, which in a few left the potential's cell as it was.", "The formation energy leaves out zero-point energy, which matters with so much hydrogen.", "A label such as H1 counts that element's sites, in the structure's order.", "The formation energy is relative to hcp Cd, H₂ molecules, graphite, O₂ molecules and Cl₂ molecules.", "Our list of phases has no other structure of this formula, so none was compared.", "The gap of an oxide of Zn, Cd, In or tetravalent Sn in r²SCAN+rVV10 is often half the real one."], "structure": {"cell": {"a": 4.727, "b": 14.462, "c": 14.026, "beta": 91.37}, "sites": [["Cd", "4e", 0, 0.1089, 0.25], ["H", "8f", 0.1244, 0.2004, 0.7896], ["H", "8f", 0.1015, 0.4981, 0.8552], ["H", "8f", 0.1839, 0.0706, 0.6929], ["C", "8f", 0.0369, 0.3197, 0.4813], ["C", "8f", 0.0624, 0.2462, 0.4178], ["C", "8f", 0.2006, 0.325, 0.5655], ["O", "4e", 0, 0.8386, 0.25], ["O", "8f", 0.0995, 0.2331, 0.1533], ["O", "8f", 0.1644, 0.3837, 0.6298], ["O", "8f", 0.2155, -0.0065, 0.173], ["Cl", "8f", 0.2239, 0.4014, 0.0405]], "relaxed_in": "r²SCAN+rVV10", "before_relaxation": {"source": "a measured one from the Crystallography Open Database", "space_group": "C2/c", "cell": {"a": 4.865, "b": 14.575, "c": 14.252, "beta": 92.95}, "sites": [["Cd", "4e", 0, 0.115, 0.25], ["H", "8f", 0.109, 0.182, 0.782], ["H", "8f", 0.132, 0.491, 0.848], ["H", "8f", 0.202, 0.0507, 0.696], ["C", "8f", 0.0404, 0.3188, 0.4822], ["C", "8f", 0.0628, 0.2478, 0.4183], ["C", "8f", 0.2037, 0.323, 0.5657], ["O", "4e", 0, 0.8449, 0.25], ["O", "8f", 0.0949, 0.2358, 0.1532], ["O", "8f", 0.1729, 0.3804, 0.6296], ["O", "8f", 0.2275, 0.0025, 0.1805], ["Cl", "8f", 0.2145, 0.4003, 0.0384]]}}, "values": {"formation_energy_eV_per_atom": -0.791, "energy_above_hull_meV_per_atom": 218, "cohesive_energy_eV_per_atom": 4.62, "band_gap_eV": 1.37, "gap_is_direct": false, "least_direct_gap_eV": 1.49, "density_g_per_cm3": 2.59, "volume_Å3_per_atom": 10.89, "magnetic_order": "none", "dimensions_of_bonding": 1, "is_polar": false, "nearest_neighbours_Å": {"H–O": 0.97, "C–O": 1.25, "C–C": 1.39, "C–Cl": 1.73, "Cd–O": 2.25}, "neighbours": {"Cd": "6 O (2 at 2.25, 2 at 2.29 and 2 at 2.31 Å) [CdO₆ octahedron, angles 71 to 104°]", "H1 and H3": "1 O at 0.98 Å, facing 1 O at 1.78 to 1.79 Å (O–H···O 155 to 170°)", "H2": "1 O at 0.97 Å, facing 1 O at 2.09 Å (O–H···O 133°)", "C1": "2 C at 1.39 and 1.40 Å (122° apart) and 1 Cl at 1.73 Å", "C2 and C3": "1 O at 1.25 to 1.26 Å and 2 C at 1.39 to 1.54 Å", "O1": "2 H at 0.98 Å (110° apart)", "O2 and O3": "1 C at 1.25 to 1.26 Å and 1 Cd at 2.29 to 2.31 Å (C–O–Cd 117°)", "O4": "2 H at 0.97 and 0.98 Å (112° apart) and 1 Cd at 2.25 Å", "Cl": "1 C at 1.73 Å"}, "lowest_mixture_of_other_formulas": [{"formula": "H2O", "space_group": "R-3", "share_of_atoms": 0.409, "formation_energy_eV_per_atom": -1.067, "structure_is_from": "the Materials Project"}, {"formula": "CO2", "space_group": "Pa-3", "share_of_atoms": 0.273, "formation_energy_eV_per_atom": -1.384, "structure_is_from": "the Materials Project"}, {"formula": "C", "share_of_atoms": 0.182}, {"formula": "CdCl2", "space_group": "R-3m", "share_of_atoms": 0.136, "formation_energy_eV_per_atom": -1.429, "structure_is_from": "the Materials Project"}], "energy_above_that_mixture_meV_per_atom": 218}, "measured": ["Measured at an unlisted temperature: a = 4.865 Å, b = 14.575 Å, c = 14.252 Å and β = 92.95° (Abrahams et al., Journal of the Chemical Society, Dalton Transactions, 2000; COD 7009360). The relaxed volume is 5.0% smaller. In the measured cell, the relaxed fractional coordinates put every atom but H within 0.18 Å of its measured place, and every H within 0.31 Å. A measured place of H is often rough, above all where it was found with X-rays, which hardly see H and put it too near the atom that it is bonded to.", "Measured: volume 11.47 Å³/atom (293 K, diffraction)."], "notes_on_the_results": {"notes": ["DFT reaches this structure both by itself and after a learned potential has taken the relaxation's first steps. No distortion of lower symmetry was looked for, except any that an order of spins or orbitals brings, so the crystal may be unstable against one.", "Its volume ends 5% smaller than in the measured structure from which it began. The calculation leaves out thermal and zero-point expansion.", "The strongest bonds, judged by their lengths, form chains and separate H₂O groups, and the shortest contact between those is H–O at 1.78 Å. Between atoms other than H it is O–O at 2.70 Å.", "No moments survive from a start with parallel spins.", "The band gap is indirect, from the zone-boundary point k = (0.5, 0.5, −0.5) to the zone-boundary point k = (0, 1, 0). The least direct gap lies at a point near k = (0.33, 1, −0.17). Here k is in the reciprocal axes of the conventional cell."]}, "run_times": {"relaxation_and_ground_state": ["The learned potential PET-MAD, first guess at the structure, which DFT may not use (44 atoms): 30 s on 4 vCPUs (AMD EPYC).", "r²SCAN+rVV10 single point, 2 runs (44 atoms, 24 k-points, spin-polarised): 11 to 12 s each on 16 vCPUs (AMD EPYC).", "r²SCAN+rVV10 relaxation, 4 runs (44 atoms): from 14 s (80 k-points, 2 steps) to 25 s (24 k-points, 12 steps) on 16 vCPUs (AMD EPYC), summing to 72 s.", "r²SCAN+rVV10 single point with band energies, 3 runs (44 atoms, 24 k-points): from 9 s (bands at 8 k-points) to 16 s (bands at 56 k-points) on 16 vCPUs (AMD EPYC), summing to 40 s.", "Together these used 38 vCPU-minutes."]}}